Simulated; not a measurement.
{"formula": "Hf4CuGe4", "space_group": "C2/m", "property": "orbital make-up of the electronic states", "method": {"name": "r²SCAN, with Löwdin's projections of the states", "program": "our DFT code", "known_error": "In our tests on 61 crystals, our DFT code and VASP agreed within 0.05 eV on a centre and 1 point on a share nine times in ten, but another choice of orbitals often changes a share by 10 to 60% of itself, and typically moves a centre by 0.1 eV, or by 0.3 for an early metal's d and 0.7 for a metal's p."}, "notes": ["Our DFT code projects the states on free atoms' orbitals, made orthogonal by Löwdin's method, and our own script averages over energy, so counts and shares are approximate.", "A shell's centre is the mean energy of the middle 80% of its filled states, over all its element's atoms, and its marks are the means around their 10% and 90% points. Its count includes its share of the bonds, so a formally empty shell has one too.", "Energies are from the Fermi level, and states are counted down to −12 eV, or −17 for Hf 5d, Ge 4s and Ge 4p. A shell may have gaps between its marks, so its centre is a mean and needn't be a level. Weight in a distant band can pull a mark far out, and the centre too.", "Densities of states are of both spins, and are converged to about 5%, except beside narrow peaks and in dips. Those at the Fermi level are averaged over about 0.1 eV, so beside a steep edge they take in its tail.", "The rest of the states lies in shells that aren't named, such as most elements' outer s, or in no orbital, as between the atoms. Most metals' empty p shells aren't projected on, so their neighbours' counts and shares take in part of that weight.", "These states are calculated without spin–orbit coupling, which would split Hf 5d."], "structure": {"cell": {"a": 9.851, "b": 3.803, "c": 8.926, "beta": 110.64}, "sites": [["Hf", "4i", 0.1023, 0, 0.3797], ["Hf", "4i", 0.2477, 0, 0.8455], ["Cu", "2a", 0, 0, 0], ["Ge", "4i", 0.3738, 0, 0.388], ["Ge", "4i", 0.4625, 0, 0.1498]], "relaxed_in": "r²SCAN", "starting_structure": "a calculated one, made by putting other elements into a structure from the Materials Project or the Crystallography Open Database and relaxing it with the learned potential PET-OMat"}, "values": {"filled_shells": {"Hf 5d": {"electrons_per_atom": 3.2, "centre_eV": -2.47, "lower_mark_eV": -7.3, "upper_mark_eV": -0.5}, "Cu 3d": {"electrons_per_atom": 9.7, "centre_eV": -3.65, "lower_mark_eV": -4.7, "upper_mark_eV": -2.3}, "Ge 4s": {"electrons_per_atom": 1.3, "centre_eV": -9.65, "lower_mark_eV": -11.9, "upper_mark_eV": -5.0}, "Ge 4p": {"electrons_per_atom": 3.0, "centre_eV": -3.87, "lower_mark_eV": -7.6, "upper_mark_eV": -1.6}}, "states_at_the_fermi_level_per_eV_per_atom": 0.36, "mean_states_per_eV_per_atom_in_ranges_from_the_fermi_level": {"−1.5 to 0 eV": 0.5, "−0.3 to 0 eV": 0.4, "0 to 0.3 eV": 0.28, "0 to 1.5 eV": 0.34}, "shares_at_the_fermi_level_percent": {"Hf 5d": 75, "Ge 4p": 14, "Cu 3d": 5, "Ge 4s": 2, "the rest": 5}, "states_at_the_fermi_level_per_eV_per_atom_of_its_element": {"Hf 5d": 0.6, "Cu 3d": 0.15, "Ge 4s": 0.013, "Ge 4p": 0.11}}, "ground_state": {"method": "r²SCAN", "program": "our DFT code", "energy_above_hull_meV_per_atom": 19, "magnetic_order": "none"}, "notes_on_the_results": {"notes": ["Within 1.5 eV of the Fermi level the density of states, per eV and atom and averaged over about 0.1 eV, is highest (0.75) at the lower end of that range. Within 1.5 eV of the Fermi level it is lowest (0.13) at +0.40 eV."]}, "run_times": {"this_property": ["Our DFT code, r²SCAN single point with density of states (9 atoms, 10×10×10 k-mesh, 19×19×19 k-mesh for the density of states): 3.6 min on 16 vCPUs (Intel Xeon)."]}}